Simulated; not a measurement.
{"property": "capture of carriers at a defect's level", "host": "Hf₀.₅Zr₀.₅O₂ in hafnia's polar orthorhombic form, with Hf and Zr in alternate (001) planes", "formula": "HfZrO4", "space_group": "Pc", "defect": "Al on a site of Hf next to La on a site of Hf", "symbol": "Al_Hf–La_Hf", "level": "(0/-1)", "series": ["Capture at the levels of Al_Hf–La_Hf in Hf₀.₅Zr₀.₅O₂ in hafnia's polar orthorhombic form, with Hf and Zr in alternate (001) planes", "Capture at the (0/-1) level of Al_Hf in Hf₀.₅Zr₀.₅O₂ in hafnia's polar orthorhombic form, with Hf and Zr in alternate (001) planes, alone and with a neighbouring defect", "Capture at the (0/-1) level of La_Hf in Hf₀.₅Zr₀.₅O₂ in hafnia's polar orthorhombic form, with Hf and Zr in alternate (001) planes, alone and with a neighbouring defect"], "method": "Every value is calculated by DFT, and not measured, in our plane-wave PAW DFT code. Each is under its method's name: the screened hybrid HSE06; DD-r²SCAN, which is r²SCAN with a share of 1/ε∞ = 0.205 of unscreened exact exchange; the middle-range hybrid HISS; or plain r²SCAN, whose gap is too narrow. The cell has 144 sites, on r²SCAN's lattice, with one mean-value k-point and smooth cutoffs centred on 510 eV (HSE06 and HISS) and 540 eV (DD-r²SCAN and r²SCAN). Each charge's start came from a search of many sites, shapes and spins in r²SCAN and HSE06, on an earlier build. HSE06 relaxed those starts. To find two states that a downhill path joins, one charge's structure is then given the other charge and relaxed. Each method relaxed both states at those spins, and followed each along the line through the minima, with closed shells kept unpolarised. Lower electronic states were searched for at both minima's structures, and not at the other points. The points take a looser SCF tolerance than the default, which moved a test's energy by under 0.2 meV. Where the carrier leaves its orbital on the defect, the difference of the two curves is extended as a straight line. Levels have Kumagai and Oba's correction (Phys. Rev. B 89, 195205), and count from that method's own band edges. The ions beyond the cell are added, as a second vibration that a point charge displaces, to the relaxation energies, Huang–Rhys factors, light, barriers and cross-sections. Cross-sections follow Alkauskas, Yan and Van de Walle (Phys. Rev. B 90, 075202), on each method's anharmonic curves. All take HSE06's electron–phonon coupling with the bands within 26 meV of the edge, uncorrected for the cell's charge, and a point charge's Sommerfeld factor at HSE06's harmonic mean mass. That analysis is by our own code. There is no spin–orbit coupling, dispersion term, vibrational entropy or narrowing of the gap by vibrations.", "lab_check": {"result": "This kind missed most of the marks that were set before it was compared with measurements. Only its levels passed. The figures are HSE06's, mostly for Si, Ge and GaN, and no gate oxide or silicon nitride was checked.", "levels": "Passed in HSE06 and DD-r²SCAN, and missed in the other two. 55 of 57 were found, and missed by 0.13 eV on average (10% of the gap), and by up to 0.67. DD-r²SCAN's missed by 0.13, HISS's by 0.18 and r²SCAN's by 0.28. Differences within a host missed by 0.14 eV, which is 90% of their mean size, though those over 0.2 eV had the right sign in 93% of pairs. The only three in oxides (Ga₂O₃ and ZnO) were all about 0.4 eV too shallow (34 to 71% of their depth). HSE06's gaps of GaN and AlN are 8% too narrow, and the other hybrids' 5 to 16% too wide. Oxides' gaps may be further off.", "relaxation_energies": "Missed. 20 were too large by 0.17 eV on average (53% of the measured mean), as an offset and not a factor, and the other hybrids' were larger still. In GaN about 0.07 eV of that comes from how the measured ones are defined. Changes within a host were good to 28%, and those over 0.1 eV had the right sign in 96% of pairs. Ten phonon energies were 37% too low, largely as they leave out the ions beyond the cell.", "light": "Missed. All 16 energies were too low, by 0.45 eV on average (17%; DD-r²SCAN's missed by 12% and HISS's by 11%) and by up to 1.3 in ZnO, though changes over 0.2 eV within a host all had the right sign. Ten widths in GaN were within 11% on average, but their order was unreliable.", "cross_sections": "Missed badly. 30 of 44 got a value. The 16 that release under three times their relaxation energy were off by a median factor of 10, and by up to 10⁵. The other 14 were off by a median factor of about 6,000, and by up to 10¹⁰ or more, nearly all too low, as were all 7 at attractive centres.", "barriers": "Missed. The cross-sections' own had a value for only 11, which missed by 0.02 eV on average, or as much as their size. Of the 16 classical barriers on the curves, 8 were under 0.1 eV, and the rest were 0.12 to 2.3 eV. So a high barrier or a small cross-section here doesn't show that the real capture is slow."}, "known_error": "A random sample, of 69 levels of 25 defects, was repeated in HSE06 in a cell about twice as large, at one k-point. In gaps over 2 eV the levels moved by 0.3% of the gap on average, the relaxation energies by 1.5% of their mean and the barriers by 5% of theirs. In narrower gaps those were 1.3%, 7% and 27%, the last mostly in a few cases. Cross-sections typically moved under twofold, but at worst by over 10⁵ (in Ge). By the later, fuller set of those repeats, about one in nine distances between the minima, and one in seven Huang–Rhys factors, moved by 10% or more. Searching 26 crossings in all coordinates changed their barriers by about 20% of their mean, and lowered 5 by over 0.1 eV. In a small cell, VASP's HSE06 repeated 172 sums of the two relaxation energies to 0.3% of their mean in the wider gaps, and to 0.5% in the narrower. In one more it ended in another electronic state, and was 55% higher. A barrier that rests on an extended curve is rough. Searching 61 defects again, with three times the random moves, found a lower state at 7 of their 183 stable charges (4%).", "definitions": "Q is the mass-weighted distance along the straight line from the higher charge's minimum (x = 0) to the lower's (x = 1). A charge's relaxation energy is its energy at the other's structure above its own minimum. Its phonon energy is from the cell's curvature along Q about that minimum, and its Huang–Rhys factor counts the phonons in its relaxation. A barrier on the curves is the least classical energy at which the two states meet, with the carrier at its band's edge. Tunnelling or a crossing off the line can make a real activation energy far lower, and a repulsive centre's field adds to it. Marcus's is (released − λ)²/4λ, for the mean relaxation energy λ, where the two are within twofold. A capture is inverted if it releases more than the final charge's relaxation energy. Light's energies are vertical ones, between the level and that band's edge. They're given where they lie in the gap and both charges keep the carrier on the defect, and don't show that it glows. A width is at half height, for a Gaussian. It takes one vibration along the line for all those in the cell, and so is narrower than they would give wherever soft and stiff ones both take part. A cross-section is for direct capture by many phonons alone, into one final structure, and is the coefficient over √(3kT/m), with the density-of-states mass. It leaves out capture through excited or hydrogen-like states, other vibrations, Auger capture and light, so a real one can be far larger. The carrier is taken to be in its band, though many oxides trap holes by themselves. A host's atom between the sites, with an empty site beside it, has sometimes just swung aside by about 1 Å, with its bonds whole. A small v is a vacancy.", "notes_with_values_in_HSE06_unless_they_name_another_method": ["In this host HSE06 traps a hole with no defect, about 0.35 eV from its band's edge. So a defect binds one only by as much as its level is deeper than that.", "Some of these results are doubtful; see the notes after them."], "band_gap_eV": {"HSE06": 5.62, "DD-r²SCAN": 6.33, "HISS": 6.49, "r²SCAN": 4.47}, "level_above_valence_band_eV": {"HSE06": 1.93, "DD-r²SCAN": 2.14, "HISS": 2.56, "r²SCAN": 0.92}, "distance_between_the_minima_u½Å": {"HSE06": 3.55, "DD-r²SCAN": 3.45, "HISS": 3.35, "r²SCAN": 4.04}, "longest_move_of_an_atom_Å": {"HSE06": 0.49, "DD-r²SCAN": 0.47, "HISS": 0.48, "r²SCAN": 0.47}, "part_of_each_relaxation_energy_from_ions_beyond_the_cell_eV": 0.29, "states": [{"charge": 0, "net_spin_μB": 0, "structure_in_HSE06": "One O lies between the sites, with 1 O at 1.44 Å, 1 Al at 1.89 Å, 1 Zr at 2.27 Å and 1 La at 2.91 Å. One Al lies 0.57 Å from a 7-fold site of Hf, with 4 O at 1.78 to 1.89 Å. One La lies 0.30 Å from a 7-fold site of Hf, with 8 O at 2.30 to 2.91 Å. A 3-fold site of O is empty, 1.19 Å from the O, 2.46 Å from the Al and 1.77 Å from the La.", "relaxation_energy_eV": {"HSE06": 2.54, "DD-r²SCAN": 2.58, "HISS": 3.16, "r²SCAN": 1.54}, "phonon_energy_meV": {"HSE06": 67, "DD-r²SCAN": 68, "HISS": 75, "r²SCAN": 56}, "Huang_Rhys_factor": {"HSE06": 37.0, "DD-r²SCAN": 37.0, "HISS": 42.0, "r²SCAN": 26.0}}, {"charge": -1, "net_spin_μB": 1, "structure_in_HSE06": "One Al lies 0.42 Å from a 7-fold site of Hf, with 5 O at 1.82 to 2.32 Å. One La lies on a 7-fold site of Hf, with 8 O at 2.31 to 2.92 Å. Those two atoms are 3.45 Å apart.", "relaxation_is_a_rough_one_from_an_extended_curve_in": "HSE06, DD-r²SCAN, HISS and r²SCAN", "relaxation_energy_eV": {"HSE06": 4.11, "DD-r²SCAN": 4.17, "HISS": 4.53, "r²SCAN": 3.66}, "phonon_energy_meV": {"HSE06": 42, "DD-r²SCAN": 43, "HISS": 46, "r²SCAN": 32}, "Huang_Rhys_factor": {"HSE06": 96.0, "DD-r²SCAN": 94.0, "HISS": 95.0, "r²SCAN": 110.0}}], "electron_capture": {"reaction": "Al_Hf–La_Hf(0) + e⁻ → Al_Hf–La_Hf(-1)", "centre": "neutral", "energy_released_eV": {"HSE06": 3.69, "DD-r²SCAN": 4.2, "HISS": 3.93, "r²SCAN": 3.55}, "barrier_rests_on_an_extended_curve_in": "HSE06, DD-r²SCAN, HISS and r²SCAN", "barrier_on_the_curves_eV": {"HSE06": 0.01, "DD-r²SCAN": 0.0, "HISS": 0.02, "r²SCAN": "0.0 to 0.2, by where the extension begins"}, "Marcus's_barrier_eV": {"HSE06": 0.01, "DD-r²SCAN": 0.05, "HISS": 0.0}, "no_cross_section": "No usable electron–phonon coupling was obtained."}, "hole_capture": {"reaction": "Al_Hf–La_Hf(-1) + h⁺ → Al_Hf–La_Hf(0)", "centre": "attractive", "energy_released_eV": {"HSE06": 1.93, "DD-r²SCAN": 2.14, "HISS": 2.56, "r²SCAN": 0.92}, "barrier_on_the_curves_eV": {"DD-r²SCAN": 0.06, "HISS": 0.07}, "Marcus's_barrier_eV": {"HSE06": 0.15, "DD-r²SCAN": 0.11, "HISS": 0.11}, "no_cross_section": "No usable electron–phonon coupling was obtained."}, "agreement_between_methods": {"the_level_lies": {"in the gap's lower half": "HSE06, DD-r²SCAN, HISS and r²SCAN"}, "the_lower_barrier_on_the_curves_is": {"the electron's": "HSE06 and DD-r²SCAN", "neither, within 0.05 eV or both too high": "HISS"}, "the_electron's_capture_is": {"not inverted": "HSE06, HISS and r²SCAN", "inverted": "DD-r²SCAN"}, "the_hole's_capture_is": {"not inverted": "HSE06, DD-r²SCAN, HISS and r²SCAN"}, "range_of_λ_among_the_hybrids_as_percent_of_its_mean": 15}, "atoms_in_HSE06": {"orbital_that_takes_the_carrier": "By Löwdin's projections at x = 0.4 and one k-point, which can make like atoms differ, it has 41% on O2 (mostly p) and 41% on O1 (mostly p), and 2% on the half of the atoms that is furthest from the defect.", "bonds_and_near_distances_that_change_most_Å_from_0_to_-1": ["O2–O1 1.437 → 2.083", "O1–La1 2.909 → 2.458", "O12–Al1 2.669 → 2.324", "O2–Zr3 2.286 → 2.143", "Hf1–O1 2.951 → 3.089", "Zr1–O1 2.266 → 2.137"], "columns": "atom | place at x = 0, in Å from the defect's middle | move to x = 1, in Å | moments at x = 0 and 1, in μB | Bader charges likewise", "nearest_atoms": ["O1 | -0.10 -0.94 -0.49 | 0.27 0.40 0.06 | 0.00 0.42 | -0.83 -1.21", "Al1 | -1.62 -0.65 0.60 | 0.25 -0.05 0.01 | 0.00 0.00 | 2.58 2.58", "La1 | 1.21 1.52 0.31 | 0.02 0.02 0.00 | 0.00 0.03 | 2.19 2.19", "O2 | -0.06 -2.31 -0.93 | 0.04 -0.21 -0.13 | 0.00 0.47 | -0.75 -1.06", "O3 | -2.09 0.77 -0.37 | -0.01 -0.06 0.06 | 0.00 0.01 | -1.52 -1.50", "O4 | -2.58 -1.86 1.52 | 0.02 0.04 -0.05 | 0.00 0.00 | -1.51 -1.50", "O5 | -0.64 0.14 1.93 | -0.01 0.01 0.12 | 0.00 0.00 | -1.51 -1.50", "Zr1 | 1.12 -1.03 -2.40 | -0.07 -0.01 0.08 | 0.00 0.00 | 2.70 2.72", "O6 | -0.10 2.86 1.64 | -0.01 0.01 0.01 | 0.00 0.00 | -1.37 -1.37", "O7 | 3.19 0.62 -0.53 | 0.04 0.03 0.02 | 0.00 0.00 | -1.37 -1.37", "O8 | 1.99 0.65 2.32 | -0.01 0.03 0.04 | 0.00 0.00 | -1.35 -1.35", "O9 | -2.86 -1.97 -1.00 | -0.03 -0.06 -0.06 | 0.00 0.00 | -1.39 -1.37", "O10 | -0.30 2.84 -1.04 | -0.01 0.01 0.01 | 0.00 0.00 | -1.38 -1.38", "O11 | 2.50 3.17 -1.02 | 0.01 0.02 0.00 | 0.00 0.00 | -1.38 -1.38", "O12 | 0.06 -2.43 1.68 | -0.07 0.10 -0.09 | 0.00 0.00 | -1.36 -1.41", "Hf1 | 1.44 -3.31 0.37 | -0.03 0.04 -0.05 | 0.00 0.00 | 2.78 2.78", "Zr2 | -1.60 1.75 -2.27 | 0.00 -0.03 0.04 | 0.00 0.00 | 2.73 2.73", "Zr3 | -1.65 -3.31 -2.24 | 0.02 0.01 -0.01 | 0.00 0.02 | 2.74 2.74", "O13 | 0.49 -4.92 -0.44 | 0.03 -0.08 0.05 | 0.00 0.03 | -1.38 -1.37"]}, "curves_in_HSE06": {"columns": "x | Q in u½Å | the cell's energy in eV above its own minimum, of Al_Hf–La_Hf(0) | of Al_Hf–La_Hf(-1). Brackets mark a point that the curve leaves out, as one charge's electrons are changing their state there or before it, and a dash one that wasn't obtained.", "points": ["-0.49 | -1.74 | 2.654 | –", "-0.39 | -1.37 | 1.445 | –", "-0.27 | -0.97 | 0.635 | –", "-0.17 | -0.61 | 0.225 | (3.897)", "0.00 | 0.00 | 0.000 | (3.527)", "0.20 | 0.71 | 0.212 | 2.343", "0.40 | 1.42 | 0.699 | 1.210", "0.60 | 2.13 | 1.286 | 0.487", "0.80 | 2.84 | 1.833 | 0.111", "1.00 | 3.55 | 2.252 | 0.000", "1.22 | 4.33 | (2.573) | 0.115", "1.51 | 5.35 | (2.925) | 0.568", "1.82 | 6.46 | (3.498) | 1.372", "2.16 | 7.67 | – | 2.699"]}, "host_crystal": {"primitive_cell_Å": ["0.0000 5.0511 0.0000", "-0.0077 0.0000 5.0781", "5.2654 0.0000 -0.0080"], "supercell_matrix": [[-2, 1, -1], [1, -2, -1], [-1, -2, 1]], "nearest_image_Å": 12.5, "means_over_directions_in_r²SCAN": {"optical_permittivity": 4.88, "static_permittivity": 23.6, "mean_longitudinal_optical_phonon_meV": 83}, "masses_of_one_band_and_valley_in_HSE06": {"electron": {"density_of_states": 1.8, "harmonic_mean": 1.8}, "hole": {"density_of_states": 2.5, "harmonic_mean": 1.7}}}, "notes_on_the_results": {"notes_with_values_in_HSE06_unless_they_name_another_method": ["At the other charge's structure Al_Hf–La_Hf(0) has a lower electronic state than the one whose values are given: by 0.35 eV in HSE06 (net spin 2 μB), 0.43 eV in DD-r²SCAN (net spin 2 μB), 0.51 eV in HISS (net spin 0 μB) and 0.28 eV in r²SCAN (net spin 2 μB).", "This Al_Hf–La_Hf(-1) lies 0.05 eV above the lowest that was found at that charge. The level between the two charges' lowest states is at 1.88 eV from the valence band's edge.", "Al_Hf–La_Hf(-1) is never the lowest charge (a negative U), by at least 0.27 eV: 0 and -2 are equal at 1.60 eV from the valence band's edge.", "In r²SCAN the relaxation energy of Al_Hf–La_Hf(0) is from a calculated point that the curves leave out, where the carrier has partly spread. The extended curve passes above it, at 1.79 eV, since the spreading lowers that point and the extension can overshoot."]}, "run_times": ["HSE06 relaxation and search for lower electronic states in our DFT code, 3 runs (144 atoms): 30 to 48 s each on one H100.", "HSE06 in our DFT code: both charges' relaxations, the points of both curves, and the searches for lower electronic states (144 atoms): 333 s on one H100.", "HSE06 relaxation of the perfect supercell, and band edges in the primitive cell, in our DFT code (144 atoms): 24 s on one H200.", "HSE06 electron–phonon couplings with the band edges in our DFT code (144 atoms): 77 s on one H100.", "DD-r²SCAN in our DFT code: both charges' relaxations, the points of both curves, and the searches for lower electronic states (144 atoms): 372 s on one H100.", "DD-r²SCAN relaxation of the perfect supercell, and band edges in the primitive cell, in our DFT code (144 atoms): 24 s on one H200.", "HISS in our DFT code: both charges' relaxations, the points of both curves, and the searches for lower electronic states (144 atoms): 337 s on one H100.", "HISS relaxation of the perfect supercell, and band edges in the primitive cell, in our DFT code (144 atoms): 34 s on one H200.", "r²SCAN in our DFT code: both charges' relaxations, the points of both curves, and the searches for lower electronic states (144 atoms): 941 s on 32 vCPUs (Intel Xeon 6975P-C).", "r²SCAN relaxation of the perfect supercell, and band edges in the primitive cell, in our DFT code (144 atoms): 17 s on 32 vCPUs (AMD EPYC)."]}